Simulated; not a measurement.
{"formula": "MgIn2S4", "space_group": "Imma", "property": "an insulator's quasiparticle gap, as photoemission measures it", "method": {"name": "G₀W₀, starting from the crystal as relaxed in r²SCAN", "program": "dft", "settings": {"start": "r²SCAN"}, "as_run": ["G₀W₀ from r²SCAN, by the DFT code, on the structure that r²SCAN relaxed in the DFT code, with the screening's full dependence on frequency and without spin–orbit coupling or phonons."], "by_quantity": ["band gap, least direct gap: G₀W₀ from r²SCAN"], "in_general": "One step of many-body perturbation theory corrects a starting functional's band edges for screened exchange and correlation. Excitons, phonons and spin–orbit coupling, which usually lower absorption edges, are left out. Started from r²SCAN it averaged 0.1 eV above 24 simple solids' measured gaps, and started from HSE06 0.3, scattering by 0.2. From r²SCAN, shallow filled d levels left gaps too narrow, by 1.4 eV in CuCl and 0.5 in ZnO, probably partly because our basis is incomplete. The DFT code calculates the quasiparticle levels. Our own scripts extrapolate them in plane waves and k-points, interpolate the corrections onto the crystal's denser bands, and for heavy atoms may estimate spin–orbit coupling from its effect in r²SCAN.", "caveats": ["The real crystal is a cubic spinel that is mostly inverse, with Mg and In mixed on the octahedral sites. This is an ordered model of the wholly inverse one, in Imma, whose a and b axes lie at 45° to the cube's."]}, "notes": ["G₀W₀ from r²SCAN, by the DFT code, on the structure that r²SCAN relaxed in the DFT code, with the screening's full dependence on frequency and without spin–orbit coupling or phonons."], "values": {"band_gap_by_G₀W₀_from_r²SCAN_in_eV": 2.27, "least_direct_gap_by_G₀W₀_from_r²SCAN_in_eV": 2.29, "excess_of_the_least_direct_gap_over_the_band_gap_by_G₀W₀_from_r²SCAN_in_eV": 0.02}, "structure": {"cell": {"a": 7.662, "b": 7.579, "c": 10.729}, "sites": [["Mg", "4a", 0, 0, 0], ["In", "4c", 0.25, 0.25, 0.25], ["In", "4e", 0, 0.25, 0.6152], ["S", "8h", 0, 0.0121, 0.2417], ["S", "8i", 0.2283, 0.25, 0.0083]], "relaxed_in": "r²SCAN", "starting_structure": "a guess, made by putting its elements into the structure of NiFe2O4 from the Materials Project"}, "notes_on_the_results": {"notes": ["Band gap by G₀W₀: 2.27 eV, indirect, from a point near k = (0, 0.5, 0) to Γ. The least direct gap is 2.29 eV, at Γ. Other k-points, in another valley or along a flat band, lie so near an edge in energy that whether the gap is direct is too close to tell. Taken at face value, the valence band is 0.02 eV lower at Γ than at a point near k = (0, 0.5, 0). In r²SCAN the valence-band top is at Γ, where G₀W₀'s band is too near its own top to tell which is higher. Here k is in the reciprocal axes of the conventional cell.", "In r²SCAN, G₀W₀'s two edge states lie 1.53 eV apart. With bare exact exchange in place of r²SCAN's exchange and correlation they would lie 7.6 eV apart, so screening takes back 5.4 eV. The quasiparticles' weights Z are 0.76 at the top and 0.80 at the bottom.", "Convergence: 32 k-points, with the screening and the empty bands cut off at 100 eV, give an unconverged 2.20 eV. Extrapolating the mesh, from 16 and 32 points, changes that by +0.02 eV. Extrapolating the basis, by runs with harder PAW files and cutoffs of up to 260 eV on a coarser mesh, and by a remainder that is fitted to higher cutoffs in small cells, changes it by +0.05 eV. The numerical error is about ±0.06 eV, mostly from the basis.", "Spin–orbit coupling changes r²SCAN's gap by under 0.02 eV."], "on_the_method": {"caveats": ["The numerical error is about ±0.06 eV, mostly from the basis."], "uncertainty_of_the_calculation": {"band gap": "0.06 eV"}}}, "run_times": {"this_calculation": ["G₀W₀@r²SCAN quasiparticle energies with their ground state, 5 runs (14 atoms): from 7 s (1 k-point, 767 bands, 100 eV screening cutoff) to 26 s (16 k-points, 767 bands, 100 eV screening cutoff) on 4 vCPUs (AMD EPYC), summing to 84 s.", "G₀W₀@r²SCAN quasiparticle energies with their ground state, 2 runs (14 atoms): 30 s (32 k-points, 767 bands, 100 eV screening cutoff) and 35 s (1 k-point, 3,041 bands, 260 eV screening cutoff) on 16 vCPUs.", "r²SCAN single point with band energies, 3 runs (14 atoms, 3×3×3 k-mesh, bands at 1 k-point): 5 s each on 4 vCPUs (AMD EPYC), summing to 15 s.", "r²SCAN+SOC single point with band energies (14 atoms, 3×3×3 k-mesh, with a search for the band edges over many further k-points): 12 s on 16 vCPUs (AMD EPYC).", "Together these used 27 vCPU-minutes."]}}